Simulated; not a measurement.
{"material": "amorphous Co₇₇B₁₈Ta₅", "nominal_atomic_percent": {"B": 18.0, "Co": 77.0, "Ta": 5.0}, "how_its_cells_were_made": "The learned potential PET-OMat-S 1.0 cooled 4 melts of about 100 atoms (starting temperature 2500 to 2800 K) at 70 to 77 K/ps, with its pressure corrected to DFT's, to 45% of their starting temperature, and then to 300 K in a few ps. VASP, in r²SCAN at one k-point, with collinear spin from a ferromagnetic start, then relaxed each glass's atoms and volume at 0 K. So fast a quench leaves more disorder than a real glass has, and the composition may really crystallise or unmix.", "cell": "Number 1 of 4. One cell's values scatter about the glass's.", "atoms_in_the_cell": {"B": 18, "Co": 77, "Ta": 5}, "structure": {"method": "A learned potential's quench, relaxed in r²SCAN by VASP.", "cubic_cell_side_angstrom": 10.067, "positions_angstrom": {"B": [[2.07, 8.48, 5.35], [8.93, 3.07, 0.39], [3.3, 1.18, 4.17], [2.26, 6.3, 7.65], [4.4, 7.93, 8.58], [1.61, 3.26, 9.8], [7.72, 1.5, 6.33], [9.34, 9.01, 6.2], [0.93, 0.74, 1.01], [2.64, 6.69, 1.31], [6.26, 0.23, 1.27], [4.71, 3.87, 7.38], [6.94, 9.45, 4.2], [9.31, 8.47, 0.34], [8.51, 9.45, 3.13], [8.59, 0.3, 9.23], [4.85, 0.86, 8.95], [7.54, 6.91, 7.43]], "Co": [[0.45, 6.65, 8.38], [8.78, 8.42, 8.3], [0.96, 3.52, 7.82], [1.8, 7.1, 3.17], [8.79, 7.66, 2.15], [2.5, 1.34, 9.89], [4.33, 6.87, 0.31], [6.04, 3.48, 1.63], [9.99, 3.77, 3.77], [4.88, 4.64, 0.02], [4.18, 5.88, 8.12], [8.34, 2.94, 2.25], [4.5, 2.35, 2.95], [5.13, 8.68, 4.78], [0.71, 7.08, 0.73], [4.9, 5.07, 5.72], [9.28, 0.53, 7.38], [5.93, 3.79, 4.04], [4.25, 1.77, 7.29], [5.65, 7.12, 6.48], [0.64, 2.75, 1.51], [3.59, 6.82, 4.72], [7.12, 1.03, 2.89], [5.09, 9.44, 7.31], [4.24, 7.75, 2.54], [2.74, 8.91, 1.05], [4.76, 1.56, 0.76], [10.05, 1.3, 3.38], [0.1, 4.68, 6.03], [4.99, 9.25, 0.07], [7.84, 7.65, 4.37], [9.21, 7.03, 6.28], [7.37, 1.67, 0.29], [5.76, 2.81, 8.96], [4.68, 0.05, 2.67], [0.73, 9.19, 2.2], [2.7, 9.28, 3.7], [2.68, 4.63, 6.67], [7.66, 5.06, 3.18], [2.21, 2.98, 3.32], [9.8, 6.1, 3.94], [0.71, 9.48, 9.5], [6.32, 3.05, 6.52], [2.0, 4.92, 4.45], [1.08, 8.74, 7.21], [3.2, 0.16, 5.91], [3.14, 3.31, 1.13], [1.8, 2.55, 5.57], [6.38, 5.11, 8.02], [6.3, 7.52, 8.85], [7.36, 9.0, 0.18], [0.87, 0.32, 5.47], [7.49, 4.39, 0.01], [9.23, 5.22, 1.63], [1.54, 1.25, 7.59], [1.46, 5.0, 2.01], [3.34, 7.88, 6.81], [2.44, 7.65, 9.13], [8.52, 0.3, 4.95], [2.48, 1.03, 2.22], [3.3, 3.4, 8.72], [6.48, 8.65, 2.48], [3.99, 3.0, 5.2], [8.74, 5.3, 7.93], [2.33, 5.33, 9.74], [7.28, 8.89, 6.46], [0.05, 1.79, 9.46], [0.04, 4.54, 9.74], [6.82, 0.75, 8.02], [9.04, 0.31, 1.28], [8.49, 6.64, 9.87], [7.91, 2.73, 4.54], [9.66, 2.35, 5.91], [5.85, 6.45, 3.9], [3.11, 9.76, 8.46], [1.4, 6.66, 5.85], [0.14, 8.41, 4.4]], "Ta": [[5.7, 1.08, 5.15], [8.3, 2.94, 8.09], [4.01, 5.13, 2.69], [6.53, 6.44, 1.32], [7.56, 5.19, 5.66]]}}, "density": {"method": "The volume that VASP's r²SCAN gave after the learned potential's quench.", "known_error": "Against 31 measured amorphous metals it was 3% high on average, and its root-mean-square error in a change was 9%.", "g_per_cm3": 9.17}}